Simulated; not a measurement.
{"formula": "BaH2TeO2F4", "space_group": "Pmn2_1", "property": "surface energy and band edges", "of": {"face": "(0 1 0)", "terminations": ["2 O, with 2 H at 0.21 Å beneath it as cut", "2 O, with 2 H at 0.21 Å beneath it as cut"]}, "method": {"name": "r²SCAN on a slab, with HSE06 for the band edges that are marked so", "program": "dft", "known_error": "In our tests on ten faces, ionisation energies were on average 0.4 eV off in HSE06 and 0.8 in r²SCAN, and up to 1.1 and 1.7 too low (MgO), and seven faces' affinities 0.3 and 0.4 eV off on average, and up to 0.9 and 1.2; the surface energy is untested."}, "notes": ["The band edges are the crystal's own, and leave out the face's states in the gap, which either side may hold.", "The cut parts a slightly buckled plane of atoms, and a face that ends in the whole plane can have very different values.", "The cut breaks 10.3 H–O (0.98 Å), 10.3 Te–O (1.99 Å) and 5.2 Te–F (2.52 Å) bonds per nm², for the two new faces together.", "The slab's two sides end in the same planes, but their atoms may lie differently, so its energy and stress are their means, and any pair of numbers has one for each.", "The slab is bare and stoichiometric. A learned potential (PET-OMat) chose its cut and starting positions, from which r²SCAN relaxed it, with its middle held. A reconstruction may have been missed.", "The remaining notes are on the crystal's structure and ground state.", "The gap in r²SCAN is typically 20 to 30% too narrow, by our tests.", "With spin–orbit coupling a gap in r²SCAN is usually too narrow, so it needn't be nearer the real one than the gap without."], "caution": "Some of these results are doubtful; see the notes after them.", "values": {"mean_surface_energy_J_per_m2": 0.23, "ionisation_energy_eV": [7.19, 7.52], "electron_affinity_eV": [1.74, 2.07], "ionisation_energy_hse06_eV": [7.79, 8.17], "electron_affinity_hse06_eV": [1.41, 1.79], "empty_surface_states_below_conduction_bottom_eV": 0.5, "mean_tensile_surface_stress_averaged_over_directions_N_per_m": 0.1, "outer_atoms_move_out_from_slab_middle_A": [{"O": {"least": -0.81, "greatest": -0.5}}, {"O": {"least": -0.44, "greatest": 0.77}}]}, "structure": {"cell": {"a": 8.236, "b": 7.057, "c": 4.697}, "sites": [["Ba", "2a", 0, -0.1439, 0], ["H", "4b", 0.2075, 0.4564, -0.0607], ["Te", "2a", 0, 0.3604, 0.3103], ["O", "4b", 0.1695, 0.5139, 0.1167], ["F", "2a", 0, 0.2376, -0.0657], ["F", "2a", 0, 0.6922, 0.5092], ["F", "4b", 0.1699, 0.1314, 0.3455]], "relaxed_in": "r²SCAN", "starting_structure": "a calculated one from the Open Quantum Materials Database", "slab": {"atoms": 60, "thickness_A": 21.2, "surface_cell": {"a": 4.7, "b": 8.24, "gamma": 90.0}}}, "ground_state": {"method": "r²SCAN", "program": "dft", "energy_above_hull_meV_per_atom": 38, "magnetic_order": "none"}, "notes_on_the_results": {"notes": ["Relaxing forms new H–O bonds of 0.96 Å in place of severed ones.", "It moves O atoms by up to 2.4 Å, so the values are of a face that has rearranged, and may no longer end as it was cut.", "The values leave out spin–orbit coupling, which takes the crystal's gap from 5.45 to 5.26 eV, and can move both band edges.", "The remaining notes are on the crystal's structure and ground state.", "The crystal's relaxation moved far from the starting structure."]}, "run_times": {"this_property": ["The learned potential PET-OMat, first guess at the structure, which DFT may not use (20 atoms): 11 s on 4 vCPUs (Intel Xeon).", "The learned potential PET-OMat, screening and relaxations of candidate slabs, 3 runs (at most 128 atoms): from 3.0 min (1 face) to 14 min (13 faces) on 16 vCPUs (AMD EPYC), summing to 21 min.", "r²SCAN relaxation in a fixed cell, 6 runs (cell with vacuum): from 47 s (60 atoms, 8 k-points, 9 steps) to 95 s (60 atoms, 8 k-points, 13 steps) on 16 vCPUs (Intel Xeon), summing to 7.0 min.", "r²SCAN single point, 7 runs (cell with vacuum): from 14 s (40 atoms, 6 k-points) to 55 s (60 atoms, 15 k-points) on 16 vCPUs (Intel Xeon), summing to 3.8 min.", "r²SCAN single point, 5 runs: from 24 s (20 atoms, 45 k-points) to 58 s (40 atoms, 6 k-points, cell with vacuum) on 4 vCPUs (Intel Xeon), summing to 3.3 min.", "r²SCAN single point with band energies, 3 runs (60 atoms, cell with vacuum): from 64 s (15 k-points, bands at 22 k-points) to 2.0 min (15 k-points, bands at 29 k-points) on 16 vCPUs (Intel Xeon), summing to 4.8 min.", "r²SCAN single point with band energies, 2 runs (20 atoms, bands at 1 k-point): 14 s (24 k-points) and 17 s (45 k-points) on 4 vCPUs (Intel Xeon).", "HSE06 single point with band energies (20 atoms, 24 k-points, bands at 6 k-points): 34 s on 16 vCPUs (Intel Xeon).", "HSE06 single point, 3 runs (40 atoms, 6 k-points, cell with vacuum): 66 to 96 s each on 16 vCPUs (Intel Xeon), summing to 3.9 min.", "Together these used 11 vCPU-hours.", "These runs were for 3 cuts of its faces together."]}}